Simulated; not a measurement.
{"formula": "Sc4RhAu2Zn", "space_group": "R-3m", "property": "orbital make-up of the electronic states", "method": {"name": "r²SCAN, with Löwdin's projections of the states", "program": "our DFT code", "known_error": "In our tests on 61 crystals, our DFT code and VASP agreed within 0.05 eV on a centre and 1 point on a share nine times in ten, but another choice of orbitals often changes a share by 10 to 60% of itself, and typically moves a centre by 0.1 eV, or by 0.3 for an early metal's d and 0.7 for a metal's p."}, "notes": ["Our DFT code projects the states on free atoms' orbitals, made orthogonal by Löwdin's method, and our own script averages over energy, so counts and shares are approximate.", "A shell's centre is the mean energy of the middle 80% of its filled states, over all its element's atoms, and its marks are the means around their 10% and 90% points. Its count includes its share of the bonds, so a formally empty shell has one too.", "In our tests against measurement (in arXiv:1505.05245 and arXiv:2007.11150), r²SCAN put the d states of Zn and Cd 1.6 to 3.2 eV too high.", "Energies are from the Fermi level, and states are counted down to −12 eV, or −17 for Sc 3d and Zn 3d. A shell may have gaps between its marks, so its centre is a mean and needn't be a level. Weight in a distant band can pull a mark far out, and the centre too.", "Densities of states are of both spins, and are converged to about 5%, except beside narrow peaks and in dips. Those at the Fermi level are averaged over about 0.1 eV, so beside a steep edge they take in its tail.", "The rest of the states lies in shells that aren't named, such as most elements' outer s, or in no orbital, as between the atoms. Most metals' empty p shells aren't projected on, so their neighbours' counts and shares take in part of that weight.", "The d shell of Sc is wide enough to take in part of the neighbours' states, so its weight in the filled states and at the Fermi level can be too high.", "These states are calculated without spin–orbit coupling, which would split Au 5d."], "values": {"filled_shells": {"Sc 3d": {"electrons_per_atom": 1.9, "centre_eV": -2.25, "lower_mark_eV": -5.5, "upper_mark_eV": -0.3}, "Rh 4d": {"electrons_per_atom": 8.5, "centre_eV": -2.6, "lower_mark_eV": -3.6, "upper_mark_eV": -1.8}, "Au 5d": {"electrons_per_atom": 9.6, "centre_eV": -5.34, "lower_mark_eV": -5.7, "upper_mark_eV": -4.5}, "Zn 3d": {"electrons_per_atom": 9.9, "centre_eV": -7.35, "lower_mark_eV": -7.4, "upper_mark_eV": -7.2}}, "states_at_the_fermi_level_per_eV_per_atom": 0.61, "mean_states_per_eV_per_atom_in_ranges_from_the_fermi_level": {"−1.5 to 0 eV": 0.53, "−0.3 to 0 eV": 0.63, "0 to 0.3 eV": 0.62, "0 to 1.5 eV": 0.95}, "shares_at_the_fermi_level_percent": {"Sc 3d": 61, "Rh 4d": 7, "Au 5d": 5, "the rest": 27}, "states_at_the_fermi_level_per_eV_per_atom_of_its_element": {"Sc 3d": 0.75, "Rh 4d": 0.34, "Au 5d": 0.12, "Zn 3d": 0.012}}, "structure": {"cell": {"a": 4.718, "c": 23.019}, "sites": [["Sc", "6c", 0, 0, 0.1203], ["Sc", "6c", 0, 0, 0.3712], ["Rh", "3a", 0, 0, 0], ["Au", "6c", 0, 0, 0.2442], ["Zn", "3b", 0, 0, 0.5]], "relaxed_in": "r²SCAN", "starting_structure": "a calculated one from the Alexandria database"}, "ground_state": {"method": "r²SCAN", "program": "our DFT code", "energy_above_hull_meV_per_atom": 30, "magnetic_order": "none"}, "notes_on_the_results": {"notes": ["Within 1.5 eV of the Fermi level the density of states, per eV and atom and averaged over about 0.1 eV, is highest (1.83) at the upper end of that range. Within 1.5 eV of the Fermi level it is lowest (0.26) at the lower end of that range."]}, "run_times": {"this_property": ["Our DFT code, r²SCAN single point with density of states (8 atoms, 9×9×9 k-mesh, 16×16×16 k-mesh for the density of states): 25 s on 16 vCPUs (AMD EPYC)."]}}